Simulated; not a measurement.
{"formula": "MgS", "space_group": "R3m", "property": "Seebeck coefficient against doping and temperature", "of": {"carriers": "holes"}, "method": {"name": "Boltzmann equation at a constant relaxation time, on r²SCAN's bands with spin–orbit coupling", "program": "The DFT code and BoltzTraP2 26.3.1", "known_error": "In our only tests with gaps over 1 eV in r²SCAN, on three oxides and TiCoSb, whose gaps reach 2.2 eV, it fell short of all 14 measured coefficients, typically by a third. Our checks add no k-points between the lines that a note describes, so a value can occasionally be off by several times what they show, above all where many bands cross near an edge, as in a supercell."}, "notes": ["Each mass is that of one parabolic band with as many holes and the same conductivity or Seebeck coefficient.", "The values without an axis are for grains of all orientations side by side.", "While one sign of carrier conducts, the coefficient depends on how the relaxation time changes with energy, and not on its length. The second set of values has scattering in proportion to the density of states, which in doped crystals missed measurements by more, nearly always falling short, and sometimes had the wrong sign.", "Doping only moves the Fermi level in the static crystal's bands, which is crude at 10²¹ per cm³. Phonon drag and polarons are left out, and whether the crystal can be so doped or so heated isn't calculated.", "The remaining notes are on the crystal's structure and ground state.", "The gap in r²SCAN is typically 20 to 30% too narrow, by our tests."], "caution": "Some of these results are doubtful; see the notes after them.", "values": {"net_doping_per_cm3": [1e+18, 1e+19, 1e+20, 1e+21], "seebeck_coefficient_microvolt_per_K": {"300 K": [574, 377, 196, 108], "600 K": [728, 531, 339, 185], "900 K": [814, 616, 420, 239]}, "seebeck_coefficient_with_scattering_by_density_of_states_microvolt_per_K": {"300 K": [498, 301, 116, 40], "600 K": [619, 422, 230, 92], "900 K": [702, 504, 309, 143]}, "seebeck_coefficient_by_axis_microvolt_per_K": {"a": {"300 K": [643, 446, 259, 118], "600 K": [770, 571, 376, 197], "900 K": [835, 636, 439, 249]}, "c": {"300 K": [524, 326, 133, null], "600 K": [null, null, null, null], "900 K": [null, null, null, null]}}, "conductivity_over_relaxation_time_1e18_per_ohm_m_s": {"300 K": [0.012, 0.12, 1.1, 6.6], "600 K": [0.0081, 0.081, 0.78, 6.9], "900 K": [0.007, 0.07, null, null]}, "conductivity_over_relaxation_time_by_axis_1e18_per_ohm_m_s": {"a": {"300 K": [0.0078, 0.078, 0.79, 8.2], "600 K": [0.0082, 0.082, 0.82, 8.3], "900 K": [0.0082, 0.082, 0.82, 8.2]}, "c": {"300 K": [0.022, 0.21, 1.6, null], "600 K": [null, null, null, null], "900 K": [null, null, null, null]}}, "fermi_level_below_the_valence_band_top_eV": {"300 K": [-0.11, -0.05, 0.01, 0.12], "600 K": [-0.3, -0.18, -0.06, 0.09], "900 K": [-0.52, -0.34, -0.16, 0.04]}, "conductivity_mass_in_electron_masses": {"300 K": [2.3, 2.3, 2.7, 4.3], "600 K": [3.5, 3.5, 3.6, 4.1], "900 K": [4.0, 4.0, null, null]}, "seebeck_mass_in_electron_masses": {"300 K": [1.9, 1.9, 2.0, 3.9], "600 K": [3.1, 3.1, 3.2, 4.2], "900 K": [4.0, 4.0, 4.1, 4.5]}, "highest_power_factor_over_relaxation_time_1e10_W_per_m_K2_s": {"300 K": 7.7, "600 K": 23, "900 K": null}, "doping_at_that_power_factor_per_cm3": {"300 K": 1e+21, "600 K": 1e+21, "900 K": null}, "seebeck_coefficient_at_that_power_factor_microvolt_per_K": {"300 K": 108, "600 K": 185, "900 K": null}, "gap_of_these_bands_eV": 4.12}, "structure": {"cell": {"a": 4.021, "c": 77.766}, "sites": [["Mg", "3a", 0, 0, 0], ["Mg", "3a", 0, 0, 0.0832], ["Mg", "3a", 0, 0, 0.1664], ["Mg", "3a", 0, 0, 0.2496], ["Mg", "3a", 0, 0, 0.6248], ["Mg", "3a", 0, 0, 0.7083], ["Mg", "3a", 0, 0, 0.7915], ["Mg", "3a", 0, 0, 0.8747], ["S", "3a", 0, 0, 0.0316], ["S", "3a", 0, 0, 0.1148], ["S", "3a", 0, 0, 0.198], ["S", "3a", 0, 0, 0.2812], ["S", "3a", 0, 0, 0.6564], ["S", "3a", 0, 0, 0.7398], ["S", "3a", 0, 0, 0.823], ["S", "3a", 0, 0, 0.9062]], "relaxed_in": "r²SCAN", "starting_structure": "a guess, made by putting other elements into another crystal's structure, and relaxing or resizing it with learned potentials"}, "ground_state": {"method": "r²SCAN", "program": "dft", "energy_above_hull_meV_per_atom": 25, "magnetic_order": "none"}, "notes_on_the_results": {"notes": ["The bands have a gap of 4.12 eV, against a gap of 4.14 eV without spin–orbit coupling.", "The sums count the calculated bands' states within 1.2 eV of the band edges, with BoltzTraP2's limit on the Fermi function's argument (fd._FD_XMAX) set to 60. For the second set, our script finds the mean squared velocity at each energy in bins of 0.005 meV, on up to eight randomly shifted k-meshes.", "BoltzTraP2 interpolated the bands from 328 k-points that symmetry leaves distinct, and misses further points near the edges by about 2 meV. The crystal's lattice planes lie up to 25.9 Å apart, so each k-point near a band edge was put on a line of 16 across the zone, at right angles to those planes. As a check, the sums were repeated with lines of half as many, and with a Fourier series that is smoother from one line to the next, each time with other random shifts. That changes the given tables of Seebeck coefficients and conductivities by 5% or less, with a coefficient's size taken as at least 86 μV/K and at most 500. Any that it changes by over 5%, or doesn't give, is null, as is an axis's coefficient wherever its conductivity is. So is any mass or power factor that rests on one, or itself changes by over 10%, or whose best doping isn't settled.", "The highest power factor is sought among the dopings of 10¹⁷ to 10²¹ per cm³ that give the coefficient the carriers' own sign, and leave the Fermi level within 0.5 eV of the gap. At 300 and 600 K it is still rising at one of those limits.", "The remaining notes are on the crystal's structure and ground state.", "The crystal lies 25 meV per atom above another structure of this formula, a measured one (COD 9008672) in space group Fm-3m."]}, "run_times": {"this_property": ["r²SCAN+SOC single point with band energies, 3 runs (16 atoms, 49 k-points): from 26 s (bands at 16 k-points) to 31 s (bands at 13 k-points) on 16 vCPUs (Intel Xeon), summing to 86 s.", "r²SCAN+SOC single point with band energies, 2 runs (16 atoms, 49 k-points): 1.9 min (bands at 147 k-points) and 2.1 min (bands at 148 k-points) on 16 vCPUs (Intel Xeon).", "BoltzTraP2, band interpolation and Boltzmann transport, 3 runs (16 atoms, 46 bands): from 50 s (168 irreducible k-points) to 2.4 min (328 irreducible k-points) on 4 vCPUs (AMD EPYC), summing to 5.4 min.", "Together these used 1.8 vCPU-hours."]}}